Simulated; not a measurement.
{"formula": "LuPtSi", "space_group": "Pnma", "property": "Bader charges", "method": {"name": "r²SCAN, with Bader's analysis of the density", "program": "our DFT code", "known_error": "In our tests on over 100 crystals, our DFT code's and VASP's mean charges of an element differed by 0.01 e in the median, and by about 0.3 e at most, in perchlorates, where our DFT code's match a calculation with all the electrons."}, "notes": ["A Bader charge is not an oxidation state: in a salt it's usually smaller, and in an alloy it also counts how the atoms share the space.", "Our own script averages the atoms' charges, and gives any maximum of the density on a bond between two like atoms of a non-metal or metalloid to those atoms.", "Electrons between the atoms, as in an electride, count as an atom's unless the density has a maximum there.", "The values leave out spin–orbit coupling."], "values": {"mean_charges_e": {"Lu": 1.73, "Pt": -1.87, "Si": 0.13}, "mean_basin_volumes_Å3": {"Lu": 13.7, "Pt": 24.4, "Si": 15.0}}, "structure": {"cell": {"a": 6.833, "b": 4.216, "c": 7.379}, "sites": [["Lu", "4c", 0.0027, 0.25, 0.2012], ["Pt", "4c", 0.2991, 0.25, 0.9155], ["Si", "4c", 0.1884, 0.25, 0.5899]], "relaxed_in": "r²SCAN", "starting_structure": "a calculated one from the Materials Project"}, "ground_state": {"method": "r²SCAN", "program": "our DFT code", "energy_above_hull_meV_per_atom": 0, "magnetic_order": "none"}, "run_times": {"this_property": ["Our DFT code, r²SCAN single point with Bader charges (12 atoms, 400 k-points): 50 s on 4 vCPUs (AMD EPYC)."]}}